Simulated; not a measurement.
{"material": "amorphous Zn₄₆In₂₆Zr₁₅Ga₁₃ oxide", "nominal_atomic_percent": {"Ga": 5.54, "In": 11.09, "O": 57.36, "Zn": 19.62, "Zr": 6.4}, "how_its_cells_were_made": "The learned potential PET-MAD-S 1.6 cooled 6 melts of about 100 atoms (starting temperature 2900 to 3200 K) at 64 to 190 K/ps, with its pressure corrected to DFT's, to 45% of their starting temperature, and then to 300 K in a few ps. VASP, in r²SCAN+rVV10 without spin, then relaxed each glass's atoms and volume at 0 K. Springs kept the hot anions from pairing. So fast a quench leaves more disorder than a real glass has, and the composition may really crystallise or unmix.", "cell": "Number 3 of 6. One cell's values scatter about the glass's.", "atoms_in_the_cell": {"Ga": 6, "In": 10, "O": 55, "Zn": 19, "Zr": 6}, "structure": {"method": "A learned potential's quench, last relaxed in r²SCAN+rVV10 by our DFT code.", "cubic_cell_side_angstrom": 10.561, "positions_angstrom": {"Ga": [[4.73, 4.65, 0.63], [10.12, 2.03, 2.25], [6.88, 8.29, 6.79], [4.03, 1.09, 6.28], [7.57, 4.61, 9.67], [7.23, 2.33, 4.21]], "In": [[5.31, 2.31, 9.24], [0.44, 4.43, 8.45], [9.72, 9.61, 7.64], [10.03, 5.11, 0.9], [4.01, 0.09, 0.77], [8.57, 8.08, 0.96], [1.38, 7.71, 9.55], [9.13, 6.8, 4.19], [4.12, 5.43, 8.15], [8.66, 10.15, 4.27]], "O": [[2.68, 9.13, 0.32], [2.86, 2.38, 6.99], [4.83, 8.7, 3.03], [0.22, 0.16, 9.24], [3.1, 7.96, 6.0], [10.5, 1.16, 3.89], [0.05, 8.43, 0.56], [6.83, 8.74, 0.22], [5.18, 6.44, 0.84], [1.63, 8.72, 3.86], [2.54, 6.74, 2.15], [4.76, 6.09, 3.8], [8.42, 2.83, 2.68], [9.04, 3.57, 10.47], [6.38, 3.83, 0.55], [2.91, 0.23, 5.02], [3.27, 1.4, 9.89], [3.42, 7.16, 9.13], [7.19, 6.72, 5.87], [8.95, 5.04, 8.31], [2.07, 5.1, 7.36], [5.36, 1.52, 5.01], [6.87, 9.61, 5.55], [7.12, 0.58, 3.15], [4.66, 4.71, 6.3], [2.2, 5.81, 4.64], [5.97, 3.63, 3.46], [9.24, 1.0, 0.8], [10.03, 2.72, 7.47], [4.06, 3.96, 9.59], [9.94, 9.06, 5.54], [0.6, 0.48, 6.72], [1.33, 1.13, 1.63], [6.22, 5.64, 8.77], [2.51, 3.16, 4.06], [8.23, 6.08, 0.43], [0.85, 8.17, 7.61], [5.7, 8.61, 8.18], [0.89, 2.69, 9.6], [2.88, 10.21, 7.56], [8.32, 8.13, 8.01], [7.6, 3.86, 5.38], [4.03, 0.95, 2.59], [0.84, 5.77, 10.04], [7.42, 6.04, 3.21], [5.95, 0.82, 0.09], [3.36, 3.94, 1.64], [8.3, 1.36, 5.49], [0.01, 6.08, 2.71], [5.32, 0.95, 7.68], [10.1, 6.03, 5.8], [7.33, 2.88, 8.71], [8.18, 0.36, 8.39], [0.57, 3.61, 1.94], [9.02, 8.52, 2.93]], "Zn": [[3.83, 8.61, 7.81], [10.2, 1.84, 5.7], [8.89, 6.52, 7.18], [0.78, 7.91, 2.36], [5.95, 7.15, 2.54], [1.34, 6.56, 6.28], [2.15, 2.68, 0.58], [7.35, 1.31, 1.39], [0.61, 10.32, 0.56], [2.83, 4.0, 5.82], [6.25, 7.25, 9.72], [3.62, 7.5, 0.69], [5.35, 10.45, 3.79], [6.92, 0.75, 6.67], [2.07, 1.1, 3.48], [7.36, 4.39, 2.15], [4.32, 2.71, 3.34], [6.68, 10.04, 9.31], [8.25, 3.59, 7.09]], "Zr": [[1.92, 4.85, 2.92], [3.37, 7.55, 3.99], [1.85, 1.24, 8.33], [6.11, 5.18, 4.99], [1.56, 9.47, 5.81], [9.3, 1.86, 9.42]]}}, "density": {"method": "The volume that VASP's r²SCAN+rVV10 gave after the learned potential's quench.", "known_error": "It was 4% from the measured density (root mean square) in 45 oxide glasses and dense films.", "g_per_cm3": 5.97}, "thermal_conductivity": {"method": "Calculated by the harmonic theory of Allen and Feldman, in r²SCAN+rVV10 without spin, by our plane-wave PAW DFT code. That relaxed the cell's atoms again at its volume, to 0.003 eV/Å, and found its force constants by perturbation theory, at 500 eV and Γ. They were interpolated to 4×4×4 wavevectors, with the long-ranged forces of the Born charges. A mode's diffusivity sums its couplings to the others by the heat flux, and we gave that sum's delta function a Gaussian's standard deviation of 1 meV, which is four spacings of the lower half of the modes. The modes have Bose–Einstein statistics, and the structure is frozen at every temperature. Anharmonicity, the long free paths of sound waves, any electrons' heat and a film's interfaces are left out.", "known_error": "It usually reads low, and it failed its check on films. For about 55 bulk oxide glasses at room temperature, it gave a median 0.8 of the measured value, and 0.65 to 1.1 for eight in ten. About a quarter of those were measured as diffusivities, which we multiplied by our own heat capacities. For 19 oxide and nitride films the median was 0.8 too, but that range was 0.5 to 1.6, and it predicted the changes between one laboratory's films no better than assuming none. In–Zn and In–Ga–Zn oxides read 0.45 to 0.75, and no oxide of Hf or Zr could be checked. Other temperatures are nearly unchecked, and the cold values can be much lower still, as Si₃N₄'s was at 100 K.", "cautions": ["Some of these results are doubtful; see the notes after them."], "at_300_k_w_per_m_k": 0.854, "along_x_y_and_z_at_300_k_w_per_m_k": [0.822, 0.874, 0.864], "by_temperature_w_per_m_k": {"100 K": 0.476, "150 K": 0.628, "200 K": 0.733, "250 K": 0.804, "300 K": 0.854, "400 K": 0.913, "500 K": 0.944, "600 K": 0.963}, "notes_on_the_results": {"cautions": ["In this cell, some interpolated modes away from Γ are imaginary, and are left out."]}}, "dielectric_response": {"method": "Perturbation theory in r²SCAN+rVV10 by our DFT code, on a shifted 2×2×2 mesh, with the ions' part from the harmonic modes at Γ. One soft mode can dominate that part in a cell.", "known_error": "These weren't themselves checked against measurements. In 356 oxide cells both constants were a median 2% above those of a method in VASP, whose static constant erred by about 25% against measured oxides. That one was 1.6 to 1.8 times too high for five of nine films with much La or Zr, and only 0.4 to 0.6 of the four highest measured constants, those of Nb₂O₅, SrTa₂O₆, LaLuO₃ and a bismuth borate.", "electronic_dielectric_constant": 4.33, "static_dielectric_constant": 20.4, "mean_born_charges_e": {"Ga": 3.02, "In": 3.24, "O": -2.21, "Zn": 2.17, "Zr": 4.93}}, "notes_on_the_results": {"remarks": ["1 of the 6 melts showed Bragg peaks at first, and ended amorphous only when cooled again, faster."]}, "run_times": ["r²SCAN+rVV10 relaxation, perturbation theory with a field and Allen–Feldman sums in our DFT code (96 atoms): 562 s on 16 vCPUs (AMD EPYC)."]}